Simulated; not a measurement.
{"formula": "V3RhC", "space_group": "C2/m", "property": "magnetic ground state among collinear orders", "method": {"name": "r²SCAN", "program": "dft", "known_error": "On metals of V to Ni other than oxides and halides in our tests, it told rightly whether a magnet has a net moment or is an antiferromagnet in 82 of 96, made strong magnets' net moments 14% too large on average, and gave moments to 13 of 22 that have no magnetic order. Its competing phases and elements may have used any of our builds. Put on one zero, their energies agreed within 0.13 meV per atom in nine of ten, but about one magnetic run in fifty ended in another state."}, "notes": ["The moments are spins alone, and a site's is that within a sphere whose radius is about 0.4 of its atom's shortest bond.", "A label such as V1 counts that element's sites, in the structure's order.", "Plain r²SCAN's moments in the antiferromagnetic metals that we tested were about right where the measured ones are large, but 1 to 2 μB too high where those are about 2 μB or less. Plain r²SCAN also gives moments, small or large, to many metals that have no magnetic order."], "caution": "Some of these results are doubtful; see the notes after them.", "structure": {"cell": {"a": 9.118, "b": 4.046, "c": 7.253, "beta": 115.74}, "sites": [["V", "4i", 0.1137, 0, 0.1959], ["V", "4i", 0.1306, 0, 0.654], ["V", "4i", 0.364, 0, 0.0699], ["Rh", "4i", 0.3709, 0, 0.555], ["C", "4i", 0.123, 0, 0.9264]], "relaxed_in": "r²SCAN", "starting_structure": "a calculated one from the Alexandria database"}, "values": {"magnetic_order": "antiferromagnetic", "kind_of_order_is_decided_in_this_method": false, "net_moment_μB_per_formula_unit": 0.0, "site_moments_μB": {"V1": [0.34, -0.34], "V2": [0.34, -0.34], "V3": [0.04, -0.04], "Rh": [0.03, -0.03]}, "list_of_orders": [{"order": "the ground state's order (spins opposed in all of the V2–V2 pairs at 2.45 Å, none of the V1–V1 pairs at 2.69 Å, all of the V1–V2 pairs at 2.88 Å and none at 2.91 Å)", "energy_meV_per_magnetic_atom": -2.7}, {"order": "parallel spins (0.2 μB on only half of the V)", "energy_meV_per_magnetic_atom": 0}, {"order": "spins opposed in none of the V2–V2 pairs at 2.45 Å, all of the V1–V1 pairs at 2.69 Å, none of the V1–V2 pairs at 2.88 Å and all at 2.91 Å", "energy_meV_per_magnetic_atom": 0.4}]}, "ground_state": {"method": "r²SCAN", "program": "dft", "energy_above_hull_meV_per_atom": 113}, "notes_on_the_results": {"notes": ["By their coarse meshes of k-points, the list's energies can be several meV off.", "The magnetic order is undecided, since the lowest states are too close to rank with confidence. One of them has a net moment of 0.4 μB per formula unit, and the values are for another. Spins are opposed in all of the V2–V2 pairs at 2.46 Å and in none of the V1–V1 pairs at 2.69 Å. DFT often gives a metal weak moments that the real one lacks, so this one's may not be real.", "This is the lowest state found from 11 collinear starts. The list's distances and energies, per magnetic atom, are from rougher runs with fewer k-points, on the structure relaxed from parallel spins. With the two compared states relaxed and with the full k-points, this state lies 3.1 meV per magnetic atom below parallel spins. The list leaves out further states, from +0.8 up. The atoms that count as magnetic here are 2/3 of the V."]}}